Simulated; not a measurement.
{"series": "Pt(CH3)2* → Pt(CH3)* + CH3*, on the clean faces of conductors", "what_changes": "the face", "about": "These values are gathered from the members' own records, and the series may have further members that aren't given here. A pair of members is compared in the methods that have both. The methods disagree on it if two put it in opposite orders, each by more than any stated margin, and it's otherwise too close to tell if one is within that margin. Signs are counted likewise. A percentage is null where the mean size is within the margin. Agreement between methods doesn't show that they're right.", "quantities": [{"quantity": "the reaction's energy, in eV", "methods_and_checks": ["Plane-wave PAW DFT. rev-vdW-DF2 made the structures and vibrations, from starts that learned potentials proposed, and r²SCAN+rVV10, optB88-vdW and RPBE are single points on those structures. optB88-vdW is close kin to rev-vdW-DF2, so their agreement shows little, and RPBE has no dispersion, so it binds large fragments too weakly. A star marks what is adsorbed. Each fragment is alone in its cell on a clean face, where a film that grows is crowded and rough. Energies are electronic, with no zero-point energy unless they say so. Against 9 binding energies of H, O and small molecules on Ru, Rh and Ir, derived from measurements, the mean absolute error was 0.33 eV (29% of the mean size) in rev-vdW-DF2, 0.49 (43%) in r²SCAN+rVV10, 0.33 (29%) in optB88-vdW and 0.29 (25%) in RPBE. In rev-vdW-DF2, all of them were too strong. RPBE's error is mostly that of NH₃ and two alkanes, which it binds too weakly or not at all. In rev-vdW-DF2, 7 differences between them of over 0.2 eV (0.61 on average) were 25% off, and 100% had the right sign. So rev-vdW-DF2 missed our pass mark (0.2 eV and 25%, with differences under 50% off and 85% right in sign). Trends between faces are barely tested. No measured case had a halogen, a precursor or a large ligand, or was on Mo or a compound. In all 26 whole reactions that were checked against tabulated enthalpies (of metal halides, carbonyls and RuO₄), all four methods put the way from the gaseous precursor to the film too far uphill, by a mean 1.6 to 1.9 eV a molecule (47% to 57% of the mean size). Their spread doesn't show this error, and how it's shared among the steps is unknown."], "members": [{"member": "Pt(111)", "rev-vdW-DF2": -0.04, "r²SCAN+rVV10": -0.14, "optB88-vdW": -0.01, "RPBE": 0.06}, {"member": "PtSi(011)", "note": "Pt(CH3)2* has a pose 0.10 eV lower in rev-vdW-DF2 that counts as broken, though its Pt–C distance is only 2.73 Å, so its energy depends on where a bond is taken to end.", "rev-vdW-DF2": -0.85, "r²SCAN+rVV10": -0.98, "optB88-vdW": -0.86, "RPBE": -0.94}], "agreement": {"margin": 0.05, "all methods but RPBE": {"on_each_member's_sign": {"agree": 1, "disagree": 0, "too_close_to_tell": 1}, "on_each_pair's_order": {"agree": 1, "disagree": 0}}, "all methods": {"on_each_member's_sign": {"agree": 1, "disagree": 1}, "on_each_pair's_order": {"agree": 1, "disagree": 0}}, "r²SCAN+rVV10 against rev-vdW-DF2": {"on_each_member's_sign": {"agree": 1, "disagree": 0, "too_close_to_tell": 1}, "on_each_pair's_order": {"agree": 1, "disagree": 0}, "mean_difference": -0.115, "mean_absolute_difference_as_percent_of_the_mean_size": 25.8, "mean_absolute_difference_in_changes_between_members_as_percent_of_their_mean_size": 3.7}, "optB88-vdW against rev-vdW-DF2": {"on_each_member's_sign": {"agree": 1, "disagree": 0, "too_close_to_tell": 1}, "on_each_pair's_order": {"agree": 1, "disagree": 0}, "mean_difference": 0.01, "mean_absolute_difference_as_percent_of_the_mean_size": 4.5, "mean_absolute_difference_in_changes_between_members_as_percent_of_their_mean_size": 4.9}, "RPBE against rev-vdW-DF2": {"on_each_member's_sign": {"agree": 1, "disagree": 0, "too_close_to_tell": 1}, "on_each_pair's_order": {"agree": 1, "disagree": 0}, "mean_difference": 0.005, "mean_absolute_difference_as_percent_of_the_mean_size": 21.3, "mean_absolute_difference_in_changes_between_members_as_percent_of_their_mean_size": 23.5}}}, {"quantity": "the barrier, as the rise from the reactants to the highest of them, the top and the products, in eV", "methods_and_checks": ["Plane-wave PAW DFT. rev-vdW-DF2 made the structures and vibrations, from starts that learned potentials proposed, and r²SCAN+rVV10, optB88-vdW and RPBE are single points on those structures. optB88-vdW is close kin to rev-vdW-DF2, so their agreement shows little, and RPBE has no dispersion, so it binds large fragments too weakly. A star marks what is adsorbed. Each fragment is alone in its cell on a clean face, where a film that grows is crowded and rough. Energies are electronic, with no zero-point energy unless they say so. Against 15 barriers of small molecules on Ru, Rh, Ir and NiAl, derived from measurements (three are those of functionals that match molecular beams, one of them RPBE), the mean absolute error was 0.41 eV (46% of the mean size) in rev-vdW-DF2, 0.50 (55%) in r²SCAN+rVV10, 0.35 (39%) in optB88-vdW and 0.16 (18%) in RPBE. On average rev-vdW-DF2 put the 7 from the gas 0.56 eV (77%) too low, the 5 splittings on the surface 0.29 eV (31%) too low and the 3 recombinations 0.28 eV (22%) too high. In rev-vdW-DF2, 29 differences between them of over 0.2 eV (0.87 on average) were 58% off, and 86% had the right sign. So rev-vdW-DF2 missed our pass mark (0.2 eV and 25%, with differences under 50% off and 85% right in sign). RPBE met it. Trends between faces are barely tested. No measured case had a halogen, a precursor or a large ligand, or was on Mo or a silicide. In all 26 whole reactions that were checked against tabulated enthalpies (of metal halides, carbonyls and RuO₄), all four methods put the way from the gaseous precursor to the film too far uphill, by a mean 1.6 to 1.9 eV a molecule (47% to 57% of the mean size). Their spread doesn't show this error, and how it's shared among the steps is unknown."]}]}